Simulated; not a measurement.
{"material": "amorphous Ta₉₁Nb₉ oxide", "family": "optical oxide films and glasses", "design": {"base": "Ta", "second": "Nb", "second_percent": 9, "third": null, "third_percent": 0, "fourth": null, "fourth_percent": 0}, "nominal_atomic_percent": {"Nb": 2.57, "O": 71.43, "Ta": 26.0}, "method": "The learned potential PET-MAD-S 1.6 cooled 6 melts of about 98 atoms (starting temperature 4300 to 4500 K) at 94 to 98 K/ps, with its pressure corrected to DFT's, to 45% of their starting temperature, and then to 300 K in a few ps. r²SCAN+rVV10 then relaxed each glass's atoms and volume at 0 K. Springs kept the hot anions from pairing. So fast a quench leaves more disorder than a real glass has, and the composition may really crystallise or unmix. VASP then calculated the cells in r²SCAN+rVV10 at one k-point, without spin. A cell counts as relaxed if no force is over 0.15 eV/Å. A learned potential proposes how the ions follow a strain or a field, and directions in which it slides are pinned. That can leave one cell's modulus a fifth too high. The moduli are Voigt's averages, an upper bound. Neighbours are counted within 1.32 times the cation's usual distance to its three nearest anions, and their means are over the cations. The mean bond length averages each kind of bond's median. The formation energy is from the elements' crystals and molecules, whose runs had their own cutoff and k-meshes, with no correction. The electrons' responses are plain r²SCAN's. The spectrum is of independent electrons on a finer mesh, with the empty bands raised by HSE06's shift. Tauc's line is fitted where α is 30,000 to 200,000 per cm, and no gap is given where it ends well below the cells' lowest transitions. The index is at 633 nm, from ε∞ in a finite field, with that spectrum's dispersion.", "check_against_measurements": {"summary": "Against measurements on dense films and bulk glasses of oxides and oxynitrides, this method's mean error, and its root-mean-square error in a change, were: density 1% low and 5% (45 cases); Young's modulus 18% low and 21% (29 cases); index 1% high and 3% (34 cases); dielectric constant κ 3% low and 37% (76 cases); Tauc gap 13% low and 23% (31 cases, and 1 with no value). Over amorphous materials of all sorts, they were 1% high and 2% for 50 bond lengths, and 1% high and 13% for 53 coordination numbers. No formation energy or thermal conductivity was compared.", "properties": {"density": {"bar": "met", "least_change_taken_as_resolved": "12%"}, "Young's modulus": {"bar": "missed, with an error in a change of 21% (23% among films), against a bar of 11% and 64% for predicting no change", "least_change_taken_as_resolved": "26%"}, "refractive index": {"bar": "missed, with an error in a change of 4.1% among films, against a bar of 3.5% and 19% for predicting no change", "least_change_taken_as_resolved": "7%"}, "dielectric constant κ": {"bar": "missed, with an error in a change of 37% (45% among films), against a bar of 15% and 90% for predicting no change", "least_change_taken_as_resolved": "57%"}, "Tauc gap": {"bar": "missed, with an error in a change of 23%, against a bar of 9% and 39% for predicting no change", "least_change_taken_as_resolved": "26%"}, "mean bond length": {"bar": "missed, with an error in a change of 2.7% among films, against a bar of 2% and 22% for predicting no change", "least_change_taken_as_resolved": "4%"}, "mean coordination number": {"bar": "missed, with an error in a change of 13% (15% among films), against a bar of 10% and 69% for predicting no change", "least_change_taken_as_resolved": "17%"}}}, "density_g_per_cm3": {"mean": 7.137, "standard_error": 0.121, "cells": 6}, "youngs_modulus_gpa": {"mean": 93.572, "standard_error": 3.417, "cells": 5}, "refractive_index": {"mean": 2.104, "standard_error": 0.009, "cells": 4}, "static_dielectric_constant": {"mean": 18.926, "standard_error": 0.474, "cells": 4}, "tauc_gap_ev": {"mean": 4.567, "standard_error": 0.036, "cells": 4}, "mean_coordination": {"mean": 5.673, "standard_error": 0.031, "cells": 6}, "mean_bond_length_angstrom": {"mean": 1.957, "standard_error": 0.003, "cells": 6}, "formation_energy_ev_per_atom": {"mean": -3.006, "standard_error": 0.005, "cells": 6}, "reuss_lower_bound_on_youngs_modulus_gpa": 82.746, "neighbours": {"Nb": {"O": {"number": 5.6, "median_distance_angstrom": 1.943}}, "O": {"Nb": {"number": 0.2, "median_distance_angstrom": 1.943}, "Ta": {"number": 2.069, "median_distance_angstrom": 1.959}}, "Ta": {"O": {"number": 5.68, "median_distance_angstrom": 1.959}}}, "spectrum": {"note": "Near and below the gap it includes the defect states that so fast a quench leaves.", "photon_energy_ev": [3.6, 4.1, 4.6, 5.1, 5.6, 6.1, 6.6, 7.1, 7.6], "epsilon_2": [0.0, 0.0, 0.072, 0.849, 2.931, 4.848, 5.588, 5.441, 5.133]}, "notes_on_the_results": {"remarks": ["Cell 2 gave no elastic constants. They came out unstable, which this method's noise can cause.", "HSE06's highest filled and lowest empty levels at Γ, which may be a defect's, lie 4.59, 4.42, 4.37, 4.50 eV apart in the cells. It puts the six levels on each side of the gap 1.06 eV further apart, on average, than r²SCAN does.", "Tauc's line is fitted to the cells' mean r²SCAN spectrum of independent electrons, raised by that much, where α is 30,000 to 200,000 cm⁻¹. α first reaches 10,000 cm⁻¹ at 4.70 eV and 100,000 cm⁻¹ at 5.20 eV.", "The cells' own indices are 2.128, 2.103, 2.083, 2.101, and those cells' mean density is 7.146 g/cm³."]}, "run_times": ["melt and quench on the learned potential PET-MAD-S 1.6 (with VASP's single points, to correct its pressure), 6 runs (98 atoms): 4,353 to 9,616 s each on 4 vCPUs (AMD EPYC, Intel Xeon).", "r²SCAN+rVV10 relaxation in VASP, 6 runs (98 atoms): 650 to 2,480 s each on 16 vCPUs (AMD EPYC, Intel Xeon).", "r²SCAN response to a field in VASP, 4 runs (98 atoms): 1,392 to 2,881 s each on 16 vCPUs (AMD EPYC, Intel Xeon).", "r²SCAN+rVV10 force constants in VASP, 4 runs (98 atoms): 490 to 1,054 s each on 16 vCPUs (AMD EPYC, Intel Xeon).", "r²SCAN+rVV10 elastic constants in VASP, 5 runs (98 atoms): 832 to 1,708 s each on 16 vCPUs (AMD EPYC, Intel Xeon).", "HSE06 levels in VASP, 4 runs (98 atoms): 247 to 355 s each on 16 vCPUs (AMD EPYC, Intel Xeon).", "r²SCAN optical spectrum in VASP, 4 runs (98 atoms): 523 to 988 s each on 16 vCPUs (AMD EPYC, Intel Xeon).", "r²SCAN+rVV10 elastic constants in VASP, with no result: 1,549 s on 16 vCPUs (AMD EPYC)."]}